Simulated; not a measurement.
{"formula": "Li4SeS", "space_group": "P4/mmm", "property": "elastic stiffness", "method": {"name": "r²SCAN, from the stresses under strains of about 1% with the atoms relaxed, at 0 K", "program": "dft", "known_error": "In our tests of r²SCAN on semiconductors and insulators without moments, the bulk modulus was typically 6% from the measured one (167 crystals), and the shear modulus 4%, mostly too high (57)."}, "notes": ["The constants are the independent ones, in Voigt's notation, with x along a and y in the plane of a and b.", "The first three moduli are a polycrystal's, as Hill's means of Reuss's and Voigt's bounds, and they give the sound speeds and the Debye temperature. The hydrostatic bulk modulus is a single crystal's, in the limit of zero pressure. The minimum conductivity is Cahill's estimate of what vibrations alone would carry in the same solid fully disordered, at high temperature, and isn't the crystal's.", "An elastically stable crystal can still have unstable vibrations.", "The remaining notes are on the crystal's structure and ground state.", "The gap in r²SCAN is typically 20 to 30% too narrow, by our tests."], "structure": {"cell": {"a": 4.124, "c": 5.849}, "sites": [["Li", "4i", 0, 0.5, 0.2586], ["Se", "1a", 0, 0, 0], ["S", "1d", 0.5, 0.5, 0.5]], "relaxed_in": "r²SCAN", "starting_structure": "a calculated one from the Open Quantum Materials Database"}, "values": {"bulk_modulus_GPa": 38.6, "shear_modulus_GPa": 31.6, "young_modulus_GPa": 74.4, "poisson_ratio": 0.18, "elastically_stable": true, "elastic_constants_GPa": {"C11": 81.4, "C12": 15.8, "C13": 18.5, "C33": 79.2, "C44": 32.4, "C66": 30.1}, "density_g_per_cm3": 2.32, "hydrostatic_bulk_modulus_GPa": 38.6, "bulk_modulus_bounds_GPa": [38.6, 38.6], "shear_modulus_bounds_GPa": [31.6, 31.6], "universal_anisotropy_index": 0.0, "bulk_over_shear_modulus": 1.22, "young_moduli_along_x_y_z_GPa": [75.4, 75.4, 72.2], "linear_compressibilities_along_x_y_z_per_TPa": [8.65, 8.65, 8.58], "longitudinal_sound_speed_km_per_s": 5.9, "transverse_sound_speed_km_per_s": 3.69, "mean_sound_speed_km_per_s": 4.07, "debye_temperature_K": 475, "minimum_lattice_thermal_conductivity_W_per_m_K": 1.1}, "ground_state": {"method": "r²SCAN", "program": "dft", "energy_above_hull_meV_per_atom": 7, "magnetic_order": "none"}, "run_times": {"this_property": ["r²SCAN relaxation in a fixed cell for the elastic constants, 4 runs (6 atoms, 245 k-points, 3 steps): 5 to 7 s each on 4 vCPUs (AMD EPYC), summing to 24 s."]}}